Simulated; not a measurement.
{"formula": "Sr2AgIrO6", "space_group": "P-1", "property": "Mössbauer parameters", "of": {"nucleus": "193Ir"}, "method": {"name": "r²SCAN", "program": "dft", "known_error": "These runs use the DFT code's usual PAW data, as the ground state did."}, "notes": ["The hyperfine field rests on the calculated magnetic order, leaves out its orbital and dipolar parts, which can be as large, and isn't given as a value. It has hardly been tested at this nucleus, and may be several times off.", "Spin–orbit coupling is left out, which can move the gradients at and beside Ir. In our tests it moved some heavy elements' by next to nothing, and Bi's in Bi₂Se₃ by over half.", "The gradients are those of the magnetic state, whose order, uneven filling of the orbitals or slight distortion can give a site a gradient or an asymmetry that the structure's symmetry forbids.", "The gradient at Ir depends on how its open d shell is filled, which spin–orbit coupling, left out here, can change. In our tests on four salts of Fe with nearly degenerate d orbitals, the splittings were mostly 1.6 to 3 times too large.", "The remaining notes are on the crystal's structure and ground state.", "The magnetic orders were compared without spin–orbit coupling, which is strong on Ir, and can change which is lowest.", "r²SCAN can choose the wrong magnetic order, or give one to a crystal that really has none."], "caution": "The crystal's structure or ground state is in some doubt; see the notes after the results.", "structure": {"cell": {"a": 5.815, "b": 6.119, "c": 7.799, "alpha": 86.46, "beta": 87.59, "gamma": 82.81}, "sites": [["Ag", "2i", 0.2419, 0.2532, 0.2514], ["Sr", "2i", 0.2573, 0.7398, 0.4898], ["Sr", "2i", 0.2634, 0.7755, 0.0044], ["Ir", "2i", 0.2397, 0.2516, 0.7514], ["O", "2i", 0.0615, 0.5789, 0.2557], ["O", "2i", 0.0896, 0.0024, 0.6998], ["O", "2i", 0.1742, 0.187, 0.9926], ["O", "2i", 0.3077, 0.3206, 0.5107], ["O", "2i", 0.3982, 0.4931, 0.7992], ["O", "2i", 0.4655, 0.94, 0.2383]], "relaxed_in": "r²SCAN", "starting_structure": "a calculated one from the Alexandria database"}, "values": {"sites": {"Ir": {"isomer_shift_mm_per_s": 0.94, "quadrupole_splitting_mm_per_s": -2.0, "Vzz_1e21_V_per_m2": -12.4, "asymmetry": 0.56, "Vzz_axis": "towards a neighbouring O", "contact_hyperfine_field_T": null}}}, "ground_state": {"method": "r²SCAN", "program": "dft", "energy_above_hull_meV_per_atom": 28, "magnetic_order": "antiferromagnetic", "kind_of_order_is_decided_in_this_method": false}, "notes_on_the_results": {"notes": ["The parameters are for atoms at rest. Velocities are for the γ ray of 73 keV. The splitting has the sign of eQVzz, for the ground level's tabulated quadrupole moment Q of +751 mb (Stone, IAEA, INDC(NDS)-0833, 2021).", "At Ir the calculation gives a contact hyperfine field of size 82.2 T.", "By Löwdin's projections in the DFT code, Ir's d orbitals hold 6.55 electrons, and dxy + dx²−y² − (dxz + dyz)/2 − dz² is 0.00, with z along the axis of Vzz. These counts move charge from anions to cations, so they compare only between sites with like neighbours, and to about 0.03 electron. A positive imbalance makes Vzz more positive, but uneven p orbitals, which aren't counted, often outweigh it.", "The isomer shift is against Ir metal, from the density at the nucleus by a straight line that is fitted to the measured shifts of 7 sites. So few sites make the known error itself unsure, and five of them are complex ions, which we calculated in salts of our own choice.", "The remaining notes are on the crystal's structure and ground state.", "The crystal's relaxation began in space group R3 with 10 atoms in the primitive cell, and didn't keep that symmetry.", "The magnetic order is undecided, since the states that were compared may fill their orbitals differently.", "Without a U, the gap in r²SCAN of a compound with moments on an open d shell can be several times too narrow."]}, "run_times": {"this_property": ["r²SCAN single point with electric field gradients (40 atoms, 216 k-points, spin-polarised): 3.0 min on 16 vCPUs (Intel Xeon).", "r²SCAN single point (40 atoms, 216 k-points, spin-polarised): 6.1 min on 16 vCPUs (AMD EPYC).", "Together these used 2.4 vCPU-hours."]}}